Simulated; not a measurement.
{"material": "amorphous Sn₆₅Zn₃₅ oxide", "family": "amorphous oxide semiconductors", "design": {"base": "Sn", "second": "Zn", "second_percent": 35, "third": null, "third_percent": 0, "fourth": null, "fourth_percent": 0}, "nominal_atomic_percent": {"O": 62.26, "Sn": 24.53, "Zn": 13.21}, "method": "One cell of this glass, which learned potentials quenched from the melt and DFT then relaxed. One cell's values scatter about the glass's. Springs kept the hot anions from pairing. So fast a quench leaves more disorder than a real glass has, and the composition may really crystallise or unmix. VASP then calculated the cells in r²SCAN+rVV10 at one k-point, without spin. A cell counts as relaxed if no force is over 0.15 eV/Å. A learned potential proposes how the ions follow a strain or a field, and directions in which it slides are pinned. That can leave one cell's modulus a fifth too high. The moduli are Voigt's averages, an upper bound. Neighbours are counted within 1.32 times the cation's usual distance to its three nearest anions, and their means are over the cations. The mean bond length averages each kind of bond's median. The formation energy is from the elements' crystals and molecules, whose runs had their own cutoff and k-meshes, with no correction. The electrons' responses are plain r²SCAN's. ε∞ is from our DFT code, by perturbation theory on a 3×3×3 mesh, with the cells as VASP had relaxed them. The ions' part of κ is VASP's, with Born charges from a finite field at one k-point. The spectrum is VASP's, of independent electrons on a 3×3×3 mesh, with the empty bands raised by HSE06's shift. Tauc's line is fitted where α is 30,000 to 200,000 per cm, and no gap is given where it ends well below the cells' lowest transitions. The index is at 633 nm, from our DFT code's ε∞, with that spectrum's dispersion.", "check_against_measurements": {"summary": "Against measurements on dense films and bulk glasses of oxides and oxynitrides, this method's mean error, and its root-mean-square error in a change, were: density 1% low and 5% (45 cases); Young's modulus 18% low and 21% (29 cases); index 1% high and 3% (34 cases); dielectric constant κ 3% low and 37% (76 cases); Tauc gap 13% low and 23% (31 cases, and 1 with no value). Over amorphous materials of all sorts, they were 1% high and 2% for 50 bond lengths, and 1% high and 13% for 53 coordination numbers. No formation energy or thermal conductivity was compared. Those cases had ε∞ from VASP's finite field at one k-point, so the index and κ with our DFT code's ε∞ haven't been compared with measurements.", "properties": {"density": {"bar": "met", "least_change_taken_as_resolved": "12%"}, "Young's modulus": {"bar": "missed, with an error in a change of 21% (23% among films), against a bar of 11% and 64% for predicting no change", "least_change_taken_as_resolved": "26%"}, "refractive index": {"bar": "missed, with an error in a change of 4.1% among films, against a bar of 3.5% and 19% for predicting no change", "least_change_taken_as_resolved": "7%"}, "dielectric constant κ": {"bar": "missed, with an error in a change of 37% (45% among films), against a bar of 15% and 90% for predicting no change", "least_change_taken_as_resolved": "57%"}, "mean bond length": {"bar": "missed, with an error in a change of 2.7% among films, against a bar of 2% and 22% for predicting no change", "least_change_taken_as_resolved": "4%"}, "mean coordination number": {"bar": "missed, with an error in a change of 13% (15% among films), against a bar of 10% and 69% for predicting no change", "least_change_taken_as_resolved": "17%"}}}, "atoms_in_the_cell": {"O": 63, "Sn": 25, "Zn": 13}, "density_g_per_cm3": 6.291, "youngs_modulus_gpa": 117.65, "mean_coordination": 5.553, "mean_bond_length_angstrom": 2.055, "formation_energy_ev_per_atom": -1.726, "static_dielectric_constant": 13.185, "refractive_index": 2.117, "tauc_gap_ev": 2.23, "bulk_modulus_gpa": 127.83, "shear_modulus_gpa": 43.684, "electronic_dielectric_constant": 4.233, "hse06_gap_between_levels_at_gamma_ev": 2.033, "failures": [], "structure_from_the_learned_potential": {"cubic_cell_side_angstrom": 10.851, "positions_angstrom": {"O": [[5.033, 9.73, 5.799], [4.385, 7.224, 1.529], [1.569, 4.941, 8.495], [3.845, 0.103, 8.204], [8.132, 2.141, 6.501], [8.936, 3.412, 1.783], [7.167, 5.521, 2.498], [2.301, 8.745, 6.756], [10.74, 0.094, 6.213], [4.785, 1.989, 10.328], [4.422, 3.581, 7.751], [5.914, 1.054, 7.454], [7.705, 10.288, 5.488], [10.696, 7.132, 8.783], [5.168, 6.122, 9.704], [4.277, 4.988, 3.538], [6.93, 3.742, 8.364], [4.886, 2.217, 5.327], [9.087, 10.76, 3.561], [2.282, 0.679, 0.633], [0.971, 8.953, 1.21], [2.325, 7.527, 9.371], [9.129, 8.506, 2.396], [9.956, 6.109, 0.954], [6.797, 4.32, 5.239], [8.801, 7.701, 5.08], [2.303, 1.552, 6.754], [10.123, 0.72, 1.059], [6.894, 9.665, 8.742], [1.252, 10.301, 8.911], [7.898, 6.534, 10.182], [0.934, 0.781, 3.047], [0.749, 8.928, 3.877], [0.009, 2.972, 6.989], [2.025, 4.0, 5.521], [3.597, 4.282, 10.584], [1.262, 6.377, 3.513], [4.407, 9.658, 10.319], [7.102, 0.816, 10.623], [8.978, 4.936, 6.987], [0.936, 3.374, 0.765], [3.674, 7.51, 4.098], [9.472, 2.492, 4.188], [6.237, 8.506, 3.016], [0.33, 6.167, 6.064], [6.024, 6.952, 5.197], [6.616, 3.806, 0.303], [9.218, 5.172, 4.417], [7.499, 7.041, 7.67], [1.837, 6.501, 0.939], [0.573, 3.847, 3.328], [9.771, 1.342, 8.914], [9.395, 4.33, 9.689], [3.637, 2.409, 2.147], [3.22, 6.225, 6.539], [5.23, 0.282, 1.916], [3.347, 9.471, 2.263], [1.733, 2.444, 9.156], [6.666, 8.497, 0.265], [9.76, 9.31, 10.492], [2.974, 0.119, 4.583], [4.72, 8.207, 7.99], [6.487, 2.575, 2.983]], "Sn": [[10.832, 4.185, 5.313], [6.12, 1.934, 1.137], [7.785, 6.095, 5.802], [5.143, 9.175, 1.35], [10.56, 9.989, 2.414], [2.442, 3.498, 7.401], [2.764, 2.541, 0.172], [2.261, 7.81, 2.503], [5.337, 4.12, 9.545], [6.241, 2.921, 6.666], [1.523, 6.749, 7.585], [7.943, 3.845, 3.553], [0.613, 1.081, 7.877], [7.92, 9.062, 3.909], [10.682, 2.338, 2.237], [5.557, 0.285, 9.35], [2.987, 0.543, 2.599], [8.317, 4.979, 0.642], [5.426, 6.55, 3.197], [4.24, 7.885, 6.02], [6.277, 7.733, 9.243], [9.073, 6.068, 8.597], [9.113, 0.877, 5.353], [3.019, 9.262, 8.752], [4.056, 0.615, 6.212]], "Zn": [[8.893, 0.14, 10.188], [2.755, 5.565, 4.636], [0.711, 10.5, 10.734], [0.39, 7.517, 10.697], [8.57, 8.136, 0.586], [10.642, 7.257, 4.511], [8.964, 2.991, 8.106], [1.416, 10.004, 5.334], [3.435, 6.286, 10.711], [0.624, 5.268, 1.947], [4.653, 3.172, 3.666], [6.618, 9.958, 6.922], [0.437, 3.928, 9.776]]}}, "structure_relaxed_by_dft": {"cubic_cell_side_angstrom": 10.84, "positions_angstrom": {"O": [[5.041, 9.716, 5.785], [4.383, 7.213, 1.519], [1.567, 4.94, 8.472], [3.853, 0.101, 8.183], [8.119, 2.149, 6.489], [8.914, 3.398, 1.778], [7.152, 5.511, 2.495], [2.305, 8.736, 6.748], [10.731, 0.095, 6.21], [4.779, 1.99, 10.311], [4.424, 3.58, 7.748], [5.929, 1.058, 7.459], [7.703, 10.281, 5.493], [10.682, 7.126, 8.758], [5.161, 6.119, 9.677], [4.271, 4.98, 3.521], [6.931, 3.763, 8.364], [4.895, 2.21, 5.329], [9.067, 10.761, 3.554], [2.287, 0.678, 0.631], [0.968, 8.963, 1.214], [2.324, 7.522, 9.355], [9.121, 8.489, 2.414], [9.927, 6.105, 0.963], [6.78, 4.317, 5.243], [8.781, 7.7, 5.088], [2.308, 1.542, 6.741], [10.104, 0.707, 1.058], [6.897, 9.659, 8.75], [1.261, 10.296, 8.904], [7.873, 6.507, 10.167], [0.935, 0.791, 3.046], [0.746, 8.927, 3.878], [10.835, 2.961, 6.978], [2.028, 3.985, 5.511], [3.591, 4.285, 10.578], [1.261, 6.371, 3.511], [4.408, 9.656, 10.311], [7.101, 0.823, 10.624], [8.972, 4.93, 6.975], [0.933, 3.364, 0.768], [3.67, 7.509, 4.089], [9.448, 2.481, 4.177], [6.237, 8.5, 3.007], [0.324, 6.163, 6.055], [6.013, 6.939, 5.19], [6.599, 3.802, 0.306], [9.202, 5.176, 4.412], [7.496, 7.041, 7.66], [1.82, 6.511, 0.929], [0.56, 3.847, 3.328], [9.761, 1.32, 8.904], [9.386, 4.317, 9.686], [3.664, 2.403, 2.131], [3.226, 6.212, 6.534], [5.248, 0.274, 1.923], [3.343, 9.463, 2.257], [1.738, 2.444, 9.146], [6.661, 8.482, 0.267], [9.741, 9.261, 10.468], [2.984, 0.122, 4.57], [4.724, 8.203, 7.981], [6.489, 2.561, 2.99]], "Sn": [[10.821, 4.189, 5.313], [6.104, 1.935, 1.142], [7.774, 6.089, 5.801], [5.139, 9.166, 1.35], [10.542, 9.982, 2.421], [2.449, 3.49, 7.388], [2.76, 2.541, 0.17], [2.249, 7.808, 2.499], [5.33, 4.122, 9.541], [6.238, 2.922, 6.674], [1.524, 6.75, 7.568], [7.933, 3.837, 3.558], [0.619, 1.083, 7.87], [7.905, 9.057, 3.917], [10.658, 2.336, 2.235], [5.561, 0.291, 9.342], [2.978, 0.544, 2.594], [8.298, 4.968, 0.647], [5.42, 6.544, 3.186], [4.244, 7.874, 6.01], [6.283, 7.725, 9.233], [9.065, 6.054, 8.591], [9.105, 0.878, 5.355], [3.027, 9.258, 8.748], [4.061, 0.609, 6.197]], "Zn": [[8.87, 0.104, 10.157], [2.747, 5.558, 4.623], [0.694, 10.506, 10.716], [0.384, 7.544, 10.669], [8.558, 8.102, 0.607], [10.61, 7.249, 4.486], [8.953, 2.979, 8.114], [1.419, 9.998, 5.335], [3.425, 6.277, 10.701], [0.624, 5.263, 1.935], [4.653, 3.169, 3.678], [6.619, 9.94, 6.925], [0.444, 3.947, 9.769]]}}, "run_times": ["r²SCAN response to a field in our DFT code, 4 runs (98 to 101 atoms): 26 to 29 s each on one H100."]}